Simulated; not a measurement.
{"material": "W(110) on SnO₂(100) (rutile structure)", "family": "metal films on ceramics with which they would react", "design": {"metal": "W(110)", "substrate": "SnO2(100)"}, "interface": "W(110) on SnO₂(100) (rutile structure)", "metal_structure": "bcc", "model": "A clean film on a clean face, at 0 K. It is strained to a common cell with at least six of its atoms to a layer, and never to a smaller one or a multiple of that, even where the two lattices match, so it usually meets the face at many different sites. The work of adhesion is the work to part them, or twice the metal's surface energy if that is less. The contact angle follows from it by the Young–Dupré equation.", "method": "r²SCAN+rVV10 with PAW at 450 eV, in the DFT code. The learned potential PET-MAD searched for the face's reconstruction and the film's placing, and DFT relaxed the lowest that it found, with the ceramic's lower half held and the film's outer layers rigid. There is no dipole correction. Each material's crystal and surface energy, and an insulator's band edges, were calculated once beforehand, and aren't among this design's timed runs.", "check_against_measurements": {"summary": "This method failed its check. On 45 pairs that would react, changes in the work of adhesion were 1.3 J/m² from those of liquid drops, mostly read at second hand, where 0.45 was allowed and predicting none gives 0.94. Under half of the large changes had the right sign. The drops' works were divided by 0.78, for temperature. A real drop lies on the products of its reaction, while this film lies on the unreacted crystal. The angle was not scored, and the height and any barrier are unchecked.", "properties": {}}, "warnings": ["A barrier below about 1 eV may be no barrier at all, since r²SCAN's Fermi level stops near its own conduction edge, which lies up to 0.8 eV below HSE06's."], "caution": "Some of these results are doubtful; see the notes after them.", "work_of_adhesion_J_per_m2": 3.56, "work_to_part_J_per_m2": 3.56, "work_to_part_before_sides_relax_J_per_m2": 8.33, "work_to_part_by_PET_MAD_J_per_m2": 2.8, "given_back_as_sides_relax_J_per_m2": {"film": 0.2, "ceramic": 4.56}, "contact_angle_degrees": 95, "metal_surface_energy_J_per_m2": 3.91, "ceramic_surface_energy_mean_of_both_faces_J_per_m2": 1.69, "first_layer_above_highest_ceramic_atom_angstrom": 1.28, "first_layer_to_nearest_ceramic_atom": {"W–O": {"least_angstrom": 1.96, "mean_angstrom": 2.07, "film_atoms": 9, "film_atoms_near_the_least": 9, "near_means_within_angstrom": 0.35}, "W–Sn": {"least_angstrom": 2.73, "mean_angstrom": 3.13, "film_atoms": 9, "film_atoms_near_the_least": 6, "near_means_within_angstrom": 0.35}}, "in_the_top_angstrom_of_a_cell_of_the_bare_face": "1 O", "area_angstrom2": 60.7, "film_principal_strains": [0.0009, -0.0464], "angle_as_laid_between_film_shortest_in_plane_bond_and_face_shortest_repeat_degrees": 36.6, "k_mesh": [3, 3, 1], "electron_barrier_with_HSE06_edges_eV": -0.73, "ceramic_HSE06_gap_on_its_mesh_eV": 2.92, "barrier_range_over_the_middle_atoms_eV": 0.27, "barrier_definition": "The bulk's HSE06 conduction edge, lined up on the electrostatic potential at the slab's middle atoms, less the slab's r²SCAN+rVV10 Fermi level. The range is the span of those atoms' line-ups. That span is between single sites of a thin, relaxed slab, and isn't the mean's error. In 173 test designs the innermost atoms alone moved the mean by at most about 0.25 eV.", "bulk_HSE06_and_r2SCAN_edges_seconds_on_16_CPUs": 33, "structure_relaxed_by_PET_MAD": {"cell_angstrom": [[-4.746, 6.395, 0.0], [-4.746, -6.395, 0.0], [0.0, 0.0, 28.696]], "elements": ["O", "O", "O", "O", "Sn", "Sn", "Sn", "Sn", "O", "O", "O", "O", "O", "O", "O", "O", "Sn", "Sn", "Sn", "Sn", "O", "O", "O", "O", "O", "O", "O", "O", "Sn", "Sn", "Sn", "Sn", "O", "O", "O", "O", "O", "O", "O", "O", "Sn", "Sn", "Sn", "Sn", "O", "O", "O", "O", "W", "W", "W", "W", "W", "W", "W", "W", "W", "W", "W", "W", "W", "W", "W", "W", "W", "W", "W", "W", "W", "W", "W", "W", "W", "W", "W", "W", "W", "W", "W", "W", "W", "W", "W", "W"], "positions_angstrom": [[-4.074, 4.796, 5.5], [-4.074, 1.599, 5.5], [-4.074, -4.796, 5.5], [-4.074, -1.598, 5.5], [-4.683, -3.197, 6.531], [-9.429, 0.0, 6.531], [-4.683, 0.0, 6.531], [-4.683, 3.198, 6.531], [-5.791, -1.598, 7.392], [-5.791, -4.796, 7.392], [-5.791, 1.599, 7.392], [-5.791, 4.796, 7.392], [-3.343, 3.198, 8.046], [-3.343, 0.0, 8.046], [-8.089, 0.0, 8.046], [-3.343, -3.197, 8.046], [-7.12, -1.599, 8.936], [-2.374, 1.599, 8.936], [-7.12, 1.599, 8.936], [-2.374, -1.599, 8.936], [-6.197, -3.197, 9.857], [-1.451, 0.0, 9.857], [-6.197, 0.0, 9.857], [-6.197, 3.197, 9.857], [-3.81, 4.8, 10.424], [-3.824, 1.602, 10.418], [-3.824, -4.809, 10.409], [-3.842, -1.592, 10.395], [-4.748, -3.199, 11.287], [0.002, -0.002, 11.308], [-4.749, -0.002, 11.303], [-4.744, 3.198, 11.305], [-5.57, -1.603, 12.37], [-5.569, -4.79, 12.351], [-5.568, 1.59, 12.367], [-5.58, 4.793, 12.333], [-3.182, 3.21, 12.698], [-3.188, -0.004, 12.672], [-7.978, -0.01, 12.769], [-3.165, -3.198, 12.602], [-7.128, -1.602, 13.721], [-2.41, 1.606, 13.676], [-7.162, 1.625, 13.677], [-2.423, -1.617, 13.649], [-4.18, -2.89, 15.13], [-0.725, -0.22, 15.087], [-5.032, -0.054, 15.054], [-4.616, 3.311, 15.077], [-7.944, -2.637, 16.455], [-10.639, -1.95, 16.28], [-6.466, -0.491, 16.437], [-8.953, 0.218, 16.53], [-11.603, 0.894, 16.321], [-9.567, -4.762, 16.302], [-7.549, 2.366, 16.318], [-10.198, 3.048, 16.541], [-8.525, 5.232, 16.306], [-7.498, -4.061, 18.698], [-10.124, -3.343, 18.638], [-5.88, -1.905, 18.701], [-8.53, -1.222, 18.7], [-11.166, -0.516, 18.678], [-4.286, 0.215, 18.641], [-6.91, 0.932, 18.692], [-9.578, 1.633, 18.695], [-7.985, 3.78, 18.677], [-7.998, -2.632, 20.961], [-10.634, -1.921, 20.961], [-6.416, -0.5, 20.961], [-9.052, 0.21, 20.961], [-11.689, 0.921, 20.961], [-9.58, -4.763, 20.961], [-7.47, 2.342, 20.961], [-10.107, 3.053, 20.961], [-8.525, 5.184, 20.961], [-7.47, -4.053, 23.196], [-10.107, -3.342, 23.196], [-5.888, -1.921, 23.196], [-8.525, -1.211, 23.196], [-11.162, -0.5, 23.196], [-4.306, 0.21, 23.196], [-6.943, 0.921, 23.196], [-9.58, 1.632, 23.196], [-7.998, 3.763, 23.196]]}, "structure_relaxed_by_DFT": {"cell_angstrom": [[-4.746, 6.395, 0.0], [-4.746, -6.395, 0.0], [0.0, 0.0, 28.696]], "elements": ["O", "O", "O", "O", "Sn", "Sn", "Sn", "Sn", "O", "O", "O", "O", "O", "O", "O", "O", "Sn", "Sn", "Sn", "Sn", "O", "O", "O", "O", "O", "O", "O", "O", "Sn", "Sn", "Sn", "Sn", "O", "O", "O", "O", "O", "O", "O", "O", "Sn", "Sn", "Sn", "Sn", "O", "O", "O", "O", "W", "W", "W", "W", "W", "W", "W", "W", "W", "W", "W", "W", "W", "W", "W", "W", "W", "W", "W", "W", "W", "W", "W", "W", "W", "W", "W", "W", "W", "W", "W", "W", "W", "W", "W", "W"], "positions_angstrom": [[-4.074, 4.796, 5.5], [-4.074, 1.599, 5.5], [-4.074, -4.796, 5.5], [-4.074, -1.598, 5.5], [-4.683, -3.197, 6.531], [-9.429, 0.0, 6.531], [-4.683, 0.0, 6.531], [-4.683, 3.198, 6.531], [-5.791, -1.598, 7.392], [-5.791, -4.796, 7.392], [-5.791, 1.599, 7.392], [-5.791, 4.796, 7.392], [-3.343, 3.198, 8.046], [-3.343, 0.0, 8.046], [-8.089, 0.0, 8.046], [-3.343, -3.197, 8.046], [-7.12, -1.599, 8.936], [-2.374, 1.599, 8.936], [-7.12, 1.599, 8.936], [-2.374, -1.599, 8.936], [-6.197, -3.197, 9.857], [-1.451, 0.0, 9.857], [-6.197, 0.0, 9.857], [-6.197, 3.197, 9.857], [-3.823, 4.794, 10.384], [-3.834, 1.592, 10.383], [-3.84, -4.814, 10.376], [-3.868, -1.608, 10.347], [-4.748, -3.208, 11.294], [0.012, -0.008, 11.31], [-4.741, -0.018, 11.297], [-4.736, 3.191, 11.296], [-5.58, -1.612, 12.358], [-5.576, -4.804, 12.342], [-5.558, 1.578, 12.343], [-5.566, 4.784, 12.31], [-3.168, 3.196, 12.656], [-3.164, -0.052, 12.618], [-7.941, -0.02, 12.73], [-3.152, -3.211, 12.562], [-7.132, -1.626, 13.733], [-2.446, 1.574, 13.659], [-7.144, 1.619, 13.679], [-2.402, -1.648, 13.661], [-4.135, -2.79, 15.088], [-0.729, -0.196, 15.037], [-5.032, 0.014, 15.056], [-4.606, 3.328, 15.064], [-7.925, -2.583, 16.43], [-10.619, -1.889, 16.22], [-6.452, -0.446, 16.452], [-8.96, 0.27, 16.47], [-11.601, 0.953, 16.292], [-9.566, -4.706, 16.346], [-7.529, 2.404, 16.289], [-10.168, 3.096, 16.483], [-8.529, 5.274, 16.292], [-7.486, -4.005, 18.636], [-10.107, -3.293, 18.583], [-5.85, -1.866, 18.643], [-8.534, -1.172, 18.635], [-11.154, -0.459, 18.608], [-4.27, 0.262, 18.6], [-6.897, 0.969, 18.636], [-9.565, 1.678, 18.625], [-7.971, 3.814, 18.611], [-7.982, -2.587, 20.901], [-10.619, -1.876, 20.901], [-6.4, -0.455, 20.901], [-9.037, 0.255, 20.901], [-11.673, 0.966, 20.901], [-9.564, -4.718, 20.901], [-7.455, 2.387, 20.901], [-10.091, 3.097, 20.901], [-8.509, 5.229, 20.901], [-7.455, -4.008, 23.136], [-10.091, -3.298, 23.136], [-5.873, -1.876, 23.136], [-8.509, -1.166, 23.136], [-11.146, -0.455, 23.136], [-4.291, 0.255, 23.136], [-6.927, 0.966, 23.136], [-9.564, 1.676, 23.136], [-7.982, 3.808, 23.136]]}, "notes_on_the_results": {"known_limit": "The size of a negative barrier is unsure. Such a value says only that this method finds no barrier, with r²SCAN+rVV10's Fermi level above even HSE06's bulk conduction edge. Electrons can then enter the ceramic and bend its bands over 1 to 3 nm, so the value depends on the depth at which it's read, which here is the middle of a thin slab. On TiO₂ and titanates, and less so on NaTaO₃ and WO₃, a negative value may come more from the line-up than from bending, as it depends on which atoms place the edge. Which atoms place the edge correctly wasn't established.", "warnings": ["This interface has reacted: the film has pulled 3 O out of place, breaking each one's shortest bond to the ceramic. So these works are not those of an intact interface.", "The ceramic's top, from which the height is taken, is at its highest O, and 0.34 Å above the bare face's. Of the atoms in its outer 1 Å, 4 of 5 O have risen by 0.29 to 2.20 Å and 1 of 5 O has sunk by 2.09 Å.", "The ceramic itself would cleave for less than the work of adhesion, at 3.38 J/m².", "By PET-MAD's energies of known phases, these two would react, by 0.17 eV an atom. This is their contact before any new phase has grown."]}, "run_times": ["search of a film's placings with PET-MAD (84 atoms): 97 s on 16 vCPUs (AMD EPYC).", "r²SCAN+rVV10 relaxation of a slab, 7 runs (36 to 84 atoms): 41 to 474 s each on 16 vCPUs (AMD EPYC, Intel Xeon).", "r²SCAN+rVV10 levels of a slab (84 atoms): 99 s on 16 vCPUs (Intel Xeon)."]}